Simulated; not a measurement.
{"formula": "Hf2PdPtSn2", "space_group": "Pm", "property": "band gap", "method": {"name": "HSE06, without phonons or spin–orbit coupling, but for the values that name the coupling", "program": "dft", "known_error": "In our tests on nine compounds of Pd, Pt or Ir without moments, none an oxide, fluoride or chloride, HSE06 missed the measured gap by 0.3 eV on average, either way."}, "notes": ["The change that spin–orbit coupling makes to the gap is from HSE06 made self-consistent with it.", "Coordinates of k are in the reciprocal axes of the conventional cell."], "structure": {"cell": {"a": 7.759, "b": 4.479, "c": 14.855, "beta": 100.01}, "sites": [["Hf", "1a", 0, 0, 0], ["Hf", "1a", 0.2494, 0, 0.7495], ["Hf", "1a", 0.4985, 0, 0.4989], ["Hf", "1a", 0.7491, 0, 0.2496], ["Hf", "1b", 0.2476, 0.5, 0.2489], ["Hf", "1b", 0.4968, 0.5, 0.9987], ["Hf", "1b", 0.7471, 0.5, 0.7489], ["Hf", "1b", 0.9978, 0.5, 0.4989], ["Pd", "1a", 0.4358, 0, 0.3113], ["Pd", "1a", 0.6857, 0, 0.0618], ["Pd", "1a", 0.9357, 0, 0.8118], ["Pd", "1b", 0.9357, 0.5, 0.3115], ["Pt", "1a", 0.186, 0, 0.5619], ["Pt", "1b", 0.1862, 0.5, 0.062], ["Pt", "1b", 0.4358, 0.5, 0.8115], ["Pt", "1b", 0.6855, 0.5, 0.5617], ["Sn", "1a", 0.123, 0, 0.3729], ["Sn", "1a", 0.3764, 0, 0.1252], ["Sn", "1a", 0.6264, 0, 0.8754], ["Sn", "1a", 0.8739, 0, 0.6254], ["Sn", "1b", 0.1203, 0.5, 0.8734], ["Sn", "1b", 0.3728, 0.5, 0.6239], ["Sn", "1b", 0.6226, 0.5, 0.3727], ["Sn", "1b", 0.8708, 0.5, 0.1245]], "relaxed_in": "r²SCAN", "starting_structure": "a calculated one from the Open Quantum Materials Database"}, "values": {"band_gap_eV": 0.77, "gap_type": "indirect", "valence_top_at": "Γ", "conduction_bottom_at": "zone-boundary point k = (0.5, 0.5, −0.5)", "least_direct_gap_eV": 0.86, "least_direct_gap_at": "Γ", "band_gap_with_spin_orbit_eV": 0.73, "least_direct_gap_with_spin_orbit_eV": 0.82}, "ground_state": {"method": "r²SCAN", "program": "dft", "energy_above_hull_meV_per_atom": 1, "band_gap_eV": 0.65, "band_gap_with_spin_orbit_eV": 0.6, "magnetic_order": "none"}, "run_times": {"this_property": ["HSE06 single point with band energies (24 atoms, 32 k-points, bands at 3 k-points): 54 s on 32 vCPUs (AMD EPYC).", "HSE06 single point with band energies (24 atoms, 8 k-points, bands at 1 k-point): 61 s on 16 vCPUs (Intel Xeon).", "HSE06+SOC single point with band energies (24 atoms, 8 k-points, bands at 1 k-point): 2.4 min on 32 vCPUs (AMD EPYC).", "Together these used 2.0 vCPU-hours."]}}